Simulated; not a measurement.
{"formula": "SrCa2WN4", "space_group": "Pbca", "property": "large polarons", "method": {"name": "r²SCAN, by Fröhlich's model and Feynman's solution of it, from the band masses, the Born charges and the vibrations at Γ", "program": "dft", "known_error": "In our tests on six simple semiconductors and halides, the electrons' coupling lay within 20% of the value that follows from measurements in five (listed by Devreese, arXiv:cond-mat/0004497) and was half of it in CuCl (whose measured phonon we took from memory), and holes, edges of d or f bands and compounds of Pb, Bi or Po weren't tested."}, "notes": ["Spin–orbit coupling is left out. Where an edge is made of the levels of W, other than s levels, it can change that carrier's mass severalfold, and the other values change with the mass.", "Masses are in electron masses, at the polar phonons' energy from each band edge, and α is the Fröhlich coupling. The model leaves out short-range forces, which can trap a carrier whatever its α.", "Here k is in the reciprocal vectors of the cell that is given.", "The remaining notes are on the crystal's structure and ground state.", "The gap in r²SCAN is typically 20 to 30% too narrow, by our tests."], "values": {"electron_frohlich_coupling": 2.94, "electron_polaron_binding_meV": 142, "electron_polaron_mass_m_e": null, "hole_frohlich_coupling": 6.79, "hole_polaron_binding_meV": null, "hole_polaron_mass_m_e": null, "mean_longitudinal_polar_phonon_meV": 47}, "structure": {"cell": {"a": 9.284, "b": 11.32, "c": 10.15}, "sites": [["Sr", "8c", 0.1881, 0.118, 0.2221], ["Ca", "8c", 0.0284, 0.1018, 0.6216], ["Ca", "8c", 0.1322, 0.6395, 0.533], ["W", "8c", 0.1913, 0.1118, 0.8983], ["N", "8c", 0.0535, 0.0042, 0.8385], ["N", "8c", 0.1056, 0.2309, -0.0014], ["N", "8c", 0.1829, 0.5268, 0.0063], ["N", "8c", 0.2068, 0.6738, 0.7566]], "relaxed_in": "r²SCAN", "starting_structure": "a measured one from the Crystallography Open Database"}, "ground_state": {"method": "r²SCAN", "program": "dft", "energy_above_hull_meV_per_atom": 0, "magnetic_order": "none"}, "notes_on_the_results": {"notes": ["ε∞ is 4.89 and ε₀ is 13.3, and 1/ε∞ − 1/ε₀, as a mean over directions, is 0.129. The longitudinal polar modes that screen most lie between 21 and 106 meV. One mean stands for them only roughly.", "Electrons, at a point near k = (0, 0.39, 0): the conductivity mass is 1.4, and α uses ⟨√m⟩² = 1.6, over 2 bands. Summed over the polar modes, α is 2.94, and with a mean phonon of 47 meV the length √(ħ/2mω) is 7.2 Å. The polaron is bound by 142 meV, and its mass is 3.0. With the band's anisotropy, the coupling adds to the polaron's mass, to first order, as α = 3.68 would in a round band. The bands' mixing, which is left out, would make the polaron heavier. By direction and band, the masses run from about 0.77 to 10 or more, so one mass stands for them only roughly. The band is no ellipsoid, and by a rough estimate its warping could change the polaron's mass by over a fifth. So the polaron's mass counts as no value.", "Holes, at Γ: the conductivity mass is 6.4, and α uses ⟨√m⟩² = 8.5, over 2 bands. Summed over the polar modes, α is 6.79, and with a mean phonon of 47 meV the length √(ħ/2mω) is 3.1 Å. The polaron is bound by 367 meV, and its mass is 95. With the band's anisotropy, the coupling adds to the polaron's mass, to first order, as α = 7.70 would in a round band. The bands' mixing, which is left out, would make the polaron heavier. By direction and band, the masses run from about 2.2 to 38 or more, so one mass stands for them only roughly. The polaron's binding and mass count as no value, since so strongly coupled a carrier may well trap itself and hop, which a large polaron's model doesn't describe. The conductivity mass and the polaron's mass are unsure, since they depend on how the band is interpolated and averaged between the calculated directions.", "Each band within 0.12 eV of an edge is calculated out to 0.4 Å⁻¹ from it, and interpolated smoothly between the calculated directions. The conductivity mass is from the carriers' mean squared speed in those bands, by Boltzmann's weights. Their kT is set to two fifths of the phonons' energy, so that a parabolic band's current would be carried at that energy.", "For the coupling and the range of masses, a band is taken as a parabola in each direction, which understates α and the polaron's mass where it flattens further out. Where it doesn't reach the phonons' energy, the parabola is fitted where it comes nearest to that, and is rough. In the coupling, a split-off band counts by its Boltzmann factor at 300 K, or is left out if it's over 0.04 eV away and flat in some direction. A polaron's mass is the conductivity mass times the factor that Feynman's whole solution gives for the ellipsoid that best fits its band."]}, "run_times": {"this_property": ["r²SCAN DFPT Γ-point phonons, permittivity and Born charges with their ground state (64 atoms, 12 k-points, further k-points of its own for the field's response): 7.9 min on 16 vCPUs (Intel Xeon Platinum 8488C).", "r²SCAN single point with band energies, 3 runs (64 atoms, 12 k-points): from 11 s (bands at 1 k-point) to 1.7 min (bands at 99 k-points) on 16 vCPUs (Intel Xeon), summing to 2.8 min.", "Together these used 2.8 vCPU-hours."]}}